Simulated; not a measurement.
{"formula": "RbCl", "space_group": "Fm-3m", "property": "the optical frequencies, with the atoms that move in each", "method": {"name": "lattice dynamics at Γ, starting from the crystal as relaxed in rev-vdW-DF2", "program": "VASP 6.6.1", "run_in": "rev-vdW-DF2", "as_run": ["VASP calculated the vibrations at Γ from displacements in rev-vdW-DF2, for the relaxed crystal."], "in_general": "The harmonic frequencies at the zone centre of the primitive cell are calculated in the ground state's own method and magnetic order, for a metal or an insulator. They leave out the longitudinal shift, anharmonicity and the rest of the zone, so they can't show that a crystal is stable. Against 15 or more crystals' measurements, r²SCAN's and HSE06's highest frequency was typically 2 or 3% off, more if soft. Our DFT code gives the force constants, or VASP the forces on displaced atoms, from which our own scripts take them. The scripts impose the crystal's symmetry and the acoustic sum rule, and find the modes."}, "notes": ["VASP calculated the vibrations at Γ from displacements in rev-vdW-DF2, for the relaxed crystal."], "values": {"lowest_optical_vibration_at_Γ_in_cm⁻¹": 121, "highest_vibration_at_Γ_without_the_longitudinal_shift_in_cm⁻¹": 121}, "structure": {"cell": {"a": 6.57}, "sites": [["Rb", "4a", 0, 0, 0], ["Cl", "4b", 0.5, 0.5, 0.5]], "relaxed_in": "rev-vdW-DF2", "starting_structure": "a measured one from the Crystallography Open Database"}, "notes_on_the_results": {"notes": ["Optical vibrations at Γ in cm⁻¹: 121 (×3). Its kinetic energy is 71% Cl and 29% Rb. In a polar crystal these are the transverse frequencies.", "Each element's frequency in cm⁻¹, if one of its atoms moved in every primitive cell, all in step, with the other atoms held, as a root mean square over sites and directions: Rb 66 and Cl 102. The root mean square of all the frequencies at Γ, with the three acoustic ones as zero, is 86 cm⁻¹."]}, "run_times": {"this_calculation": ["VASP, rev-vdW-DF2 forces in one displaced cell for Γ phonons, 2 runs (2 atoms, 5×5×5 k-mesh): 25 to 31 s each on 16 vCPUs (AMD EPYC)."]}}